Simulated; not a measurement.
{"formula": "GeSi3", "space_group": "P-4m2", "property": "Bader charges", "method": {"name": "r²SCAN, with Bader's analysis of the density", "program": "our DFT code", "known_error": "In our tests on over 100 crystals, our DFT code's and VASP's mean charges of an element differed by 0.01 e in the median, and by about 0.3 e at most, in perchlorates, where our DFT code's match a calculation with all the electrons."}, "notes": ["Sites are numbered by element in the order of the structure's list, and are given only where an element's atoms differ by 0.05 e or more.", "A Bader charge is not an oxidation state: in a salt it's usually smaller, and in an alloy it also counts how the atoms share the space.", "Our own script averages the atoms' charges, and gives any maximum of the density on a bond between two like atoms of a non-metal or metalloid to those atoms."], "values": {"mean_charges_e": {"Ge": -0.38, "Si": 0.13}, "charges_of_unlike_sites_e": {"Si1": 0.04, "Si2": 0.17}, "mean_basin_volumes_Å3": {"Ge": 23.2, "Si": 19.9}}, "structure": {"cell": {"a": 3.885, "c": 5.493}, "sites": [["Ge", "1a", 0, 0, 0], ["Si", "1c", 0.5, 0.5, 0.5], ["Si", "2g", 0, 0.5, 0.2549]], "relaxed_in": "r²SCAN", "starting_structure": "an ordered model of a disordered alloy, made by putting other elements into a structure from the Materials Project or the Crystallography Open Database and relaxing it with the learned potential PET-OMat"}, "ground_state": {"method": "r²SCAN", "program": "our DFT code", "energy_above_hull_meV_per_atom": 8, "magnetic_order": "none"}, "notes_on_the_results": {"notes": ["The remaining notes are on the crystal's structure and ground state.", "At its size, the gap in r²SCAN is typically 20 to 40% too narrow, by our tests, and can be under half the real one."]}, "run_times": {"this_property": ["Our DFT code, r²SCAN single point with Bader charges (4 atoms, 490 k-points): 6 s on 4 vCPUs (AMD EPYC)."]}}